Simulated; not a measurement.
{"formula": "Ca2CuP", "space_group": "Amm2", "property": "Bader charges", "method": {"name": "r²SCAN, with Bader's analysis of the density", "program": "our DFT code", "known_error": "In our tests on over 100 crystals, our DFT code's and VASP's mean charges of an element differed by 0.01 e in the median, and by about 0.3 e at most, in perchlorates, where our DFT code's match a calculation with all the electrons."}, "notes": ["A Bader charge is not an oxidation state: in a salt it's usually smaller, and in an alloy it also counts how the atoms share the space.", "Our own script averages the atoms' charges, and gives any maximum of the density on a bond between two like atoms of a non-metal or metalloid to those atoms.", "Electrons between the atoms, as in an electride, count as an atom's unless the density has a maximum there."], "values": {"mean_charges_e": {"Ca": 1.35, "Cu": -0.99, "P": -1.71}, "mean_basin_volumes_Å3": {"Ca": 15.0, "Cu": 27.7, "P": 31.6}}, "structure": {"cell": {"a": 4.065, "b": 4.074, "c": 10.774}, "sites": [["Ca", "2a", 0, 0, 0], ["Ca", "2b", 0.5, 0, 0.281], ["Cu", "2a", 0, 0, 0.6976], ["P", "2b", 0.5, 0, 0.5718]], "relaxed_in": "r²SCAN", "starting_structure": "a calculated one from the Alexandria database"}, "ground_state": {"method": "r²SCAN", "program": "our DFT code", "energy_above_hull_meV_per_atom": 114, "magnetic_order": "none"}, "run_times": {"this_property": ["Our DFT code, r²SCAN single point with Bader charges (4 atoms, 2,304 k-points): 28 s on 4 vCPUs (AMD EPYC)."]}}